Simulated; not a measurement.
{"formula": "MnRuIrSn", "space_group": "F-43m", "property": "Bader charges", "method": {"name": "r²SCAN, with Bader's analysis of the density", "program": "our DFT code", "known_error": "In our tests on over 100 crystals, our DFT code's and VASP's mean charges of an element differed by 0.01 e in the median, and by about 0.3 e at most, in perchlorates, where our DFT code's match a calculation with all the electrons."}, "notes": ["A Bader charge is not an oxidation state: in a salt it's usually smaller, and in an alloy it also counts how the atoms share the space.", "Our own script averages the atoms' charges, and gives any maximum of the density on a bond between two like atoms of a non-metal or metalloid to those atoms.", "Electrons between the atoms, as in an electride, count as an atom's unless the density has a maximum there.", "The values leave out spin–orbit coupling.", "The remaining notes are on the crystal's structure and ground state.", "r²SCAN can give a metal moments that are too large, or that the real one lacks, and can choose the wrong order."], "caution": "The crystal's structure or ground state is in some doubt; see the notes after the results.", "structure": {"cell": {"a": 6.249}, "sites": [["Mn", "4a", 0, 0, 0], ["Ru", "4c", 0.25, 0.25, 0.25], ["Ir", "4d", 0.75, 0.75, 0.75], ["Sn", "4b", 0.5, 0.5, 0.5]], "relaxed_in": "r²SCAN", "starting_structure": "a calculated one from the Alexandria database"}, "values": {"mean_charges_e": {"Mn": 0.9, "Ru": -0.54, "Ir": -1.17, "Sn": 0.81}, "mean_basin_volumes_Å3": {"Mn": 10.2, "Ru": 16.9, "Ir": 19.8, "Sn": 14.2}}, "ground_state": {"method": "r²SCAN", "program": "our DFT code", "energy_above_hull_meV_per_atom": 14, "magnetic_order": "antiferromagnetic"}, "notes_on_the_results": {"notes": ["The remaining notes are on the crystal's structure and ground state.", "In its magnetic order, a distortion shifts atoms by up to 0.01 Å, which is averaged out in the structure that is given."]}, "run_times": {"this_property": ["Our DFT code, r²SCAN single point with Bader charges (8 atoms, 1,728 k-points, spin-polarised): 74 s on 16 vCPUs (Intel Xeon)."]}}